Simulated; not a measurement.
{"formula": "FeRuRhGa", "space_group": "F-43m", "property": "relaxed structure and formation energy", "method": {"name": "r²SCAN", "program": "dft", "known_error": "On magnetic metals in our tests, it missed measured formation enthalpies by 0.08 eV per atom and volumes by 2% on average. Its competing phases and elements may have used any of our builds. Put on one zero, their energies agreed within 0.13 meV per atom in nine of ten, but about one magnetic run in fifty ended in another state."}, "notes": ["A learned potential took the relaxation's first steps, and DFT finished it. No distortion of lower symmetry was looked for, except any that an order of spins or orbitals brings, so the crystal may be unstable against one.", "The hull is built from a list of measured and predicted phases of these elements, in the same method. Most of those were relaxed by a learned potential and then loosely by DFT, which in a few left the potential's cell as it was.", "In our tests the cohesive energies of 22 transition metals missed by 0.4 eV per atom on average, and a compound carries its elements' errors in proportion.", "The states at the Fermi level are averaged over about 0.1 eV.", "Our list of phases has no other structure of this formula, so none was compared.", "r²SCAN puts the magnetic metals Cr, Fe and Co too low in energy beside many of their compounds, so one that has been made can seem unstable, most of all where that element is among its competing phases. In our tests, the formation energies of CoSb, Co₂P, Zr₂Co, HfCo₂, FeGe, FeSi and Cr₃Si lay about 0.1 to 0.2 eV per atom above measured ones, but those of Pt's alloys with Cr or Fe (CrPt₃, FePt, FePt₃ and Fe₃Pt) lay about as far below.", "r²SCAN can give a metal moments that are too large, or that the real one lacks, and can choose the wrong order."], "values": {"formation_energy_eV_per_atom": -0.409, "energy_above_hull_meV_per_atom": 0, "cohesive_energy_eV_per_atom": 5.22, "band_gap_eV": 0.0, "states_at_fermi_level_per_eV_per_atom": 0.38, "unenhanced_sommerfeld_coefficient_mJ_per_K2_per_mol_of_atoms": 0.89, "density_g_per_cm3": 10.28, "volume_Å3_per_atom": 13.3, "magnetic_order": "ferromagnetic", "kind_of_order_is_decided_in_this_method": true, "net_moment_μB_per_formula_unit": 4.19, "dimensions_of_bonding": 3, "is_polar": false, "nearest_neighbours_Å": {"Fe–Ru": 2.59, "Rh–Ga": 2.59, "Ru–Ga": 2.59}, "neighbours": {"Fe": "4 Ru at 2.59 Å, 4 Rh at 2.59 Å and 6 Ga at 2.99 Å", "Ru": "4 Fe at 2.59 Å, 4 Ga at 2.59 Å and 6 Rh at 2.99 Å", "Rh": "4 Ga at 2.59 Å, 4 Fe at 2.59 Å and 6 Ru at 2.99 Å", "Ga": "4 Ru at 2.59 Å, 4 Rh at 2.59 Å and 6 Fe at 2.99 Å"}, "lowest_mixture_of_other_formulas": [{"formula": "Rh2FeGa", "space_group": "Fm-3m", "share_of_atoms": 0.5, "formation_energy_eV_per_atom": -0.548, "structure_is_from": "the Materials Project"}, {"formula": "Ru2FeGa", "space_group": "Fm-3m", "share_of_atoms": 0.5, "formation_energy_eV_per_atom": -0.226, "structure_is_from": "the Materials Project"}], "energy_above_that_mixture_meV_per_atom": -22}, "structure": {"cell": {"a": 5.97}, "sites": [["Fe", "4a", 0, 0, 0], ["Ru", "4c", 0.25, 0.25, 0.25], ["Rh", "4d", 0.75, 0.75, 0.75], ["Ga", "4b", 0.5, 0.5, 0.5]], "relaxed_in": "r²SCAN", "before_relaxation": {"source": "a calculated one from the Alexandria database", "space_group": "F-43m", "cell": {"a": 6.023}, "sites": [["Fe", "4a", 0, 0, 0], ["Ru", "4c", 0.25, 0.25, 0.25], ["Rh", "4d", 0.75, 0.75, 0.75], ["Ga", "4b", 0.5, 0.5, 0.5]]}}, "notes_on_the_results": {"notes": ["The formation energy is relative to ferromagnetic bcc Fe, hcp Ru, fcc Rh and α-Ga."]}, "run_times": {"relaxation_and_ground_state": ["The learned potential PET-OMat, first guess at the structure, which DFT may not use (4 atoms): 8 s on 4 vCPUs (AMD EPYC).", "r²SCAN single point, 7 runs: from 6 s (4 atoms, 6×6×6 k-mesh, spin-polarised) to 29 s (8 atoms, 864 k-points, spin-polarised) on 4 vCPUs (AMD EPYC), summing to 92 s.", "r²SCAN single point, 3 runs (16 atoms, spin-polarised): from 7 s to 13 s (both of those: 256 k-points, light settings) on 16 vCPUs (AMD EPYC), summing to 32 s.", "r²SCAN relaxation (4 atoms, 9×9×9 k-mesh, spin-polarised, 5 steps): 12 s on 4 vCPUs (AMD EPYC).", "r²SCAN relaxation, 3 runs (spin-polarised, 4 steps): from 11 s (8 atoms, 392 k-points) to 18 s (16 atoms, 196 k-points) on 16 vCPUs (AMD EPYC), summing to 42 s.", "r²SCAN single point with band energies (4 atoms, 16×16×16 k-mesh, bands at 145 k-points, spin-polarised): 23 s on 4 vCPUs (AMD EPYC).", "Together these used 29 vCPU-minutes."]}}